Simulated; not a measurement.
{"step": "HCOOH* → CHOH* + O*", "covered_by": "C2H5*, 8 in the cell, or 5.9 a nm²", "face": "Ru(10-15)", "about": "Part of a network of reactions for the thermal atomic layer deposition of Ru on itself. The slab was cut from the crystal at rev-vdW-DF2's lattice (a = 2.711, c = 4.276 Å), and is 7.2 Å thick, with its lowest 50% of atoms held. It has narrow (0001) terraces, between steps of both close-packed sorts. In rev-vdW-DF2's tests of this slab with Cl, CO and an adatom, a finer k-mesh than the energies' moved an energy of adsorption by up to 0.01 eV (0.6%), a wider cell (where the site was the same) by 0.01 eV (0.6%), and more held layers by 0.13 eV (7.0%), where the percentages are of those energies' mean size.", "method": "Plane-wave PAW DFT in our DFT code. rev-vdW-DF2 made the structures and vibrations, from starts that learned potentials proposed, and r²SCAN+rVV10, optB88-vdW and RPBE are single points on those structures. optB88-vdW is close kin to rev-vdW-DF2, so their agreement shows little. RPBE has no dispersion, so it binds large fragments too weakly, to the slab and to each other. A star marks what is adsorbed. Energies are electronic, with no zero-point energy unless they say so. PET-MAD ran with D3 dispersion. The slab is Ru80, with its lowest 40 atoms held, in a cell of 1.35 nm² by 25 Å, with a dipole correction. Its k-mesh is 2×2 shifted for structures and 3×3 for energies, which are extrapolated from a Gaussian smearing of 0.2 eV. Each energy had a search for lower electronic states. rev-vdW-DF2's also tested for a magnet, and the other methods have spin only where it found one. In a bond or a structure the slab's atoms are marked (s) and the layer's (l), and z is from the slab's highest atom under the layer alone. Atoms count as bonded within 1.22 times the sum of their covalent radii plus 0.1 Å, and hollows of different stacking aren't told apart. Wavenumbers are with the slab held still, so by the reduced mass the stretch of a bond to one of its atoms is too low, by up to about half where that atom is much the lighter. The layer is held still too, so the stretch of a heavy atom's bond to one of its light atoms can be several times too low. The layer's copies are spectators, and whatever the equation names is added to them. Every structure has that same count, which stay whole on the slab but are arranged anew, and its energy is taken against the layer alone, as its own search arranged it, which needn't be the lowest way. What is added can squeeze the spectators into the rest of a small cell, which can cost more than on a wide face at this coverage. Only a metal atom that is added, bare or in a complex, may bond to spectators, and not if one of its ligands is their like. Any other bond to one counts as another species, and so as another step. Whether such a layer would form, or last at a process's temperature, isn't tested here. Each reactant and product is at its lowest found, in a cell of its own with the whole layer.", "the_layer_alone_in_rev-vdW-DF2": {"copies_by_their_bonds": {"C to 2 Ru; H to 1 Ru": 3, "C to 1 Ru": 2, "C to 3 Ru; H to 1 Ru (×2)": 1, "C to 2 Ru": 1, "C to 3 Ru": 1}}, "search": "The learned potential PET-MAD began 18 scans and 40 guesses with the bonds half made, tried tops in 112 further arrangements of the spectators, and refined the lowest. A further search put DFT's top on the clean face among the spectators. DFT tried only the lowest few paths, and a lower one may exist. Moves between sites, of the spectators too, are taken to be faster than the step.", "known_errors": ["Against 15 barriers of small molecules on Ru, Rh, Ir and NiAl, derived from measurements (three are those of functionals that match molecular beams, one of them RPBE), the mean absolute error was 0.41 eV (46% of the mean size) in rev-vdW-DF2, 0.50 (55%) in r²SCAN+rVV10, 0.35 (39%) in optB88-vdW and 0.16 (18%) in RPBE. On average rev-vdW-DF2 put the 7 from the gas 0.56 eV (77%) too low, the 5 splittings on the surface 0.29 eV (31%) too low and the 3 recombinations 0.28 eV (22%) too high. In rev-vdW-DF2, 29 differences between them of over 0.2 eV (0.87 on average) were 58% off, and 86% had the right sign. So rev-vdW-DF2 missed our pass mark (0.2 eV and 25%, with differences under 50% off and 85% right in sign). RPBE met it. Trends between faces are barely tested. No measured case had a halogen, a precursor or a large ligand, or was on Mo or a silicide.", "That check is of clean faces. Among spectators only two values were checked, water's binding among O on Ru and CO's barrier to burning among O on Rh (with 0.44 of a layer, against the measured 0.5), and the mean absolute error was 0.18 eV (20% of the mean size) in rev-vdW-DF2, 0.33 (37%) in r²SCAN+rVV10, 0.18 (21%) in optB88-vdW and 0.27 (30%) in RPBE. These are too few for a pass.", "A lower arrangement may exist. A fragment that is no step's reactant has seldom had such a start.", "Of 161 random states and tops on covered faces, a search twice as long from another seed found one lower by over 0.1 eV for 29 (18%), by 1.12 eV at most, and only a higher one for 25. It found one for 1 of the 2 that had none.", "In 14 random cases with no spin in the narrower cells, VASP's r²SCAN+rVV10 gave the saddles' heights over their two ends within 0.008 eV of this program's on average (1.0% of their mean size), and 0.04 eV at worst."], "outcome": "The top is a saddle that was converged on DFT's forces, with a negative curvature along its mode. DFT relaxations from its two sides gave the structures before and after it. Those could stop at 0.05 eV/Å, so either may be a shelf and no true minimum.", "top_above_the_reactants_eV": {"covered": {"rev-vdW-DF2": 1.03, "r²SCAN+rVV10": 1.02, "optB88-vdW": 1.04, "RPBE": 1.21, "range": "0.19 eV, 18% of their mean size (0.02 eV without RPBE)"}, "clean": {"rev-vdW-DF2": 0.75, "r²SCAN+rVV10": 0.86, "optB88-vdW": 0.74, "RPBE": 0.87}}, "top_above_the_free_molecule_eV": {"covered": {"rev-vdW-DF2": 0.55, "r²SCAN+rVV10": 0.33, "optB88-vdW": 0.57, "RPBE": 2.08, "range": "1.75 eV, 198% of their mean size (0.24 eV without RPBE)", "signs": "agree"}, "clean": {"rev-vdW-DF2": -0.56, "r²SCAN+rVV10": -0.74, "optB88-vdW": -0.55, "RPBE": 0.35}}, "top_above_the_products_eV": {"covered": {"rev-vdW-DF2": 1.62, "r²SCAN+rVV10": 1.64, "optB88-vdW": 1.66, "RPBE": 1.71, "range": "0.09 eV, 5% of their mean size (0.04 eV without RPBE)"}, "clean": {"rev-vdW-DF2": 1.34, "r²SCAN+rVV10": 1.44, "optB88-vdW": 1.33, "RPBE": 1.44}}, "reaction_energy_eV": {"covered": {"rev-vdW-DF2": -0.59, "r²SCAN+rVV10": -0.62, "optB88-vdW": -0.62, "RPBE": -0.5, "range": "0.12 eV, 21% of their mean size (0.03 eV without RPBE)", "signs": "agree"}, "clean": {"rev-vdW-DF2": -0.59, "r²SCAN+rVV10": -0.57, "optB88-vdW": -0.59, "RPBE": -0.57}}, "rise_of_the_top_from_the_clean_face_eV": {"rev-vdW-DF2": 1.11, "r²SCAN+rVV10": 1.07, "optB88-vdW": 1.11, "RPBE": 1.74, "range": "0.67 eV, 53% of their mean size (0.04 eV without RPBE)", "signs": "agree"}, "rates": {"about": "By transition-state theory, at kT/h over the highest in free energy of the top and the two sides, with no tunnelling, diffusion or count of equivalent paths. Where two fragments meet, a constant is per site, and is to be multiplied by both coverages. The adsorbate's atoms vibrate harmonically on a rigid slab, with imaginary modes and those under 50 cm⁻¹ raised to that, which understates the entropy of what is loosely bound. They leave out the layer's own vibrations and the entropy of its arrangements.", "°C": [200, 300, 400], "forward": {"rev-vdW-DF2_zero_point_change_to_the_top_eV": -0.03, "rev-vdW-DF2_prefactor_over_the_top_at_300_°C_per_s": "2.2e+12", "log10_rate_constant_per_s": {"rev-vdW-DF2": [1.7, 3.6, 4.9], "r²SCAN+rVV10": [1.8, 3.7, 5.0], "optB88-vdW": [1.6, 3.5, 4.8], "RPBE": [-0.2, 2.0, 3.6], "range": [2.0, 1.7, 1.4], "range_without_RPBE": [0.2, 0.2, 0.2]}}, "backward": {"rev-vdW-DF2_zero_point_change_to_the_top_eV": -0.01, "rev-vdW-DF2_prefactor_over_the_top_at_300_°C_per_s": "1.3e+13", "log10_rate_constant_per_s": {"rev-vdW-DF2": [-4.1, -1.1, 1.1], "r²SCAN+rVV10": [-4.3, -1.3, 0.9], "optB88-vdW": [-4.6, -1.4, 0.8], "RPBE": [-5.1, -1.9, 0.4], "range": [1.0, 0.8, 0.7], "range_without_RPBE": [0.5, 0.3, 0.3]}}, "from_the_gas": {"about": "Of an ideal gas that is trapped at every collision, and then either leaves or takes this step, on 15 sites a nm². It assumes a free way to where the path begins, which may be a ready hole in the layer, so the real chance may be orders of magnitude lower.", "collisions_per_site_and_s_at_10_Pa": [12000.0, 11000.0, 10000.0], "log10_chance_per_collision_if_the_way_in_is_free": {"rev-vdW-DF2": [-10.5, -9.4, -8.6], "r²SCAN+rVV10": [-8.2, -7.5, -6.9], "optB88-vdW": [-10.6, -9.5, -8.7], "RPBE": [-26.8, -22.8, -20.0], "range": [18.6, 15.3, 13.1], "range_without_RPBE": [2.4, 2.0, 1.8]}}}, "in_rev-vdW-DF2": {"apart": {"HCOOH*": "O to 1 Ru", "CHOH*": "C to 2 Ru", "O*": "O to 2 Ru"}, "along_the_path": {"before": {"eV_against_the_top_on_the_structures_mesh": -0.85, "parting_O1–C2_Å": 1.36, "bonded": "O to 2 Ru; C to 1 Ru"}, "top": {"eV_against_the_top_on_the_structures_mesh": 0.0, "parting_O1–C2_Å": 1.87, "bonded": "O to 3 Ru; C to 1 Ru"}, "after": {"eV_against_the_top_on_the_structures_mesh": -0.86, "parting_O1–C2_Å": 2.61, "bonded": "O to 3 Ru; C to 1 Ru"}}, "at_the_top": {"bonds_to_the_slab_Å": {"O1–Ru(s)": [2.05, 2.05, 2.14], "C2–Ru(s)": [2.0]}, "own_bonds_Å": {"C2–H3": 1.1, "C2–O4": 1.33, "O4–H5": 0.99}, "bader_charge_e": -0.72, "bader_charges_e": {"O1": -0.85, "C2": 0.6, "H3": 0.07, "O4": -1.09, "H5": 0.56}, "work_function_eV": {"the_layer_alone": 3.86, "with_it": 3.79}, "wavenumbers_cm-1": "308i 68 124 243 322 406 435 539 619 943 1145 1205 1359 3011 3396", "to_the_nearest_spectators_Å": ["O1–H(l) 2.30", "H3–H(l) 2.43", "H5–H(l) 2.71"], "structure_Å": "O1 0.00 0.00 0.80; C2 -1.12 1.17 1.72; H3 -0.36 1.59 2.39; O4 -2.03 0.49 2.43; H5 -2.72 0.19 1.79; Ru(s) 1.11 0.12 -1.03; Ru(s) -1.20 1.27 -0.27; Ru(s) -0.86 -1.57 -0.19; H(l) 2.18 0.22 1.48; H(l) 1.27 2.90 1.15; H(l) -5.13 -0.64 0.88"}}, "notes": ["In RPBE the reactant lies above the free molecule at this structure, so barriers and rates from that state mean little there."], "doubts": ["Some of these results are doubtful; see the notes after them."], "notes_on_the_results": {"doubts": ["In rev-vdW-DF2 1 of 5 starts of HCOOH* on the clean face didn't stay as they were. The lowest of those became COOH* + H*, 0.36 eV below the given state, which may be short-lived."]}, "run_times": ["a search for a fragment's layers with the learned potential PET-MAD (178 atoms): 8,970 s on 16 vCPUs (AMD EPYC).", "anneals by molecular dynamics, and relaxations with a learned potential, and not DFT (136 atoms): 132 s on one shared H100.", "relaxations with a learned potential, and not DFT (136 atoms): 3 s on one shared H100.", "rev-vdW-DF2 relaxation of a slab in our DFT code, 5 runs (136 atoms): 249 to 361 s each on 16 vCPUs (AMD EPYC, Intel Xeon).", "rev-vdW-DF2 single point on a slab in our DFT code, with a search for lower electronic states, 3 runs (136 to 141 atoms): 41 to 553 s each on 16 vCPUs (AMD EPYC, Intel Xeon).", "a search for a fragment's poses with the learned potential PET-MAD (85 atoms): 499 s on 16 vCPUs (AMD EPYC).", "a search for a step's saddles with the learned potential PET-MAD, 3 runs (85 to 141 atoms): 643 to 3,818 s each on 16 vCPUs (AMD EPYC, Intel Xeon).", "a search for a fragment's poses among spectators with the learned potential PET-MAD (141 atoms): 878 s on 16 vCPUs (AMD EPYC).", "rev-vdW-DF2 search for a saddle and its ends in our DFT code, with the learned potential PET-MAD choosing the steps, 2 runs (141 atoms): 1,109 to 2,125 s each on 16 vCPUs (AMD EPYC, Intel Xeon).", "r²SCAN+rVV10 single point on a slab in our DFT code, with a search for lower electronic states, 2 runs (136 to 141 atoms): 219 to 969 s each on 16 vCPUs (AMD EPYC, Intel Xeon).", "optB88-vdW single point on a slab in our DFT code, with a search for lower electronic states, 2 runs (136 to 141 atoms): 66 to 134 s each on 16 vCPUs (AMD EPYC, Intel Xeon).", "RPBE single point on a slab in our DFT code, with a search for lower electronic states, 2 runs (136 to 141 atoms): 96 to 99 s each on 16 vCPUs (AMD EPYC, Intel Xeon).", "rev-vdW-DF2 force constants of an adsorbate by finite differences in our DFT code (141 atoms): 931 s on 16 vCPUs (Intel Xeon)."]}